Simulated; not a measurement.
{"formula": "WSi", "space_group": "P2_13", "property": "relaxed structure and formation energy", "method": {"name": "r²SCAN", "program": "our DFT code", "known_error": "On alloys and other crystals with few anions or none in our tests, it missed measured formation enthalpies by 0.05 eV per atom and volumes by 1.5% on average. Its competing phases and elements may have used any of our builds. Put on one zero, their energies agreed within 0.13 meV per atom in nine of ten, but about one magnetic run in fifty ended in another state."}, "notes": ["A learned potential took the relaxation's first steps, and DFT finished it. No distortion of lower symmetry was looked for, except any that an order of spins or orbitals brings, so the crystal may be unstable against one.", "The values with spin–orbit coupling rest on a further run, with no atom moved. All the others leave it out. In our tests on six compounds, our DFT code and VASP differed by 0.01 eV per atom on average in the coupling's effect on the formation energy.", "The hull is built from a list of measured and predicted phases of these elements, in the same method. Most of those were relaxed by a learned potential and then loosely by DFT, which in a few left the potential's cell as it was.", "In our tests the cohesive energies of 22 transition metals missed by 0.4 eV per atom on average, and a compound carries its elements' errors in proportion.", "The states at the Fermi level are averaged over about 0.1 eV.", "The formation energy is relative to bcc W and diamond Si."], "values": {"formation_energy_eV_per_atom": -0.159, "energy_above_hull_meV_per_atom": 78, "cohesive_energy_eV_per_atom": 6.48, "band_gap_eV": 0.0, "states_at_fermi_level_per_eV_per_atom": 0.52, "unenhanced_sommerfeld_coefficient_mJ_per_K2_per_mol_of_atoms": 1.23, "density_g_per_cm3": 12.26, "volume_Å3_per_atom": 14.35, "magnetic_order": "none", "formation_energy_with_spin_orbit_eV_per_atom": -0.147, "band_gap_with_spin_orbit_eV": 0.0, "states_at_fermi_level_with_spin_orbit_per_eV_per_atom": 0.53, "dimensions_of_bonding": 3, "is_polar": false, "nearest_neighbours_Å": {"W–Si": 2.43}, "neighbours": {"W": "7 Si (1 at 2.43, 3 at 2.57 and 3 at 2.71 Å) and 6 W at 2.98 Å", "Si": "7 W (1 at 2.43, 3 at 2.57 and 3 at 2.71 Å)"}, "shortest_distances_of_other_pairs_Å": {"Si–Si": 3.0}, "lowest_mixture_of_other_formulas": [{"formula": "W3Si4", "space_group": "I4/mmm", "share_of_atoms": 0.7, "formation_energy_eV_per_atom": -0.27, "structure_is_from": "Alexandria"}, {"formula": "W2Si", "space_group": "Fddd", "share_of_atoms": 0.3, "formation_energy_eV_per_atom": -0.158, "structure_is_from": "OQMD"}], "energy_above_that_mixture_meV_per_atom": 78}, "structure": {"cell": {"a": 4.86}, "sites": [["W", "4a", 0.1133, 0.1133, 0.1133], ["Si", "4a", 0.4023, 0.4023, 0.4023]], "relaxed_in": "r²SCAN", "before_relaxation": {"source": "a calculated one from the Alexandria database", "space_group": "P2_13", "cell": {"a": 4.886}, "sites": [["W", "4a", 0.1129, 0.1129, 0.1129], ["Si", "4a", 0.4024, 0.4024, 0.4024]]}}, "notes_on_the_results": {"notes": ["Another structure of this formula, one from Alexandria in space group P4/nmm, lies 71 meV per atom below the crystal. That structure has a formation energy of −0.230 eV per atom and 14.0 Å³ per atom, and is listed with 4 atoms in its primitive cell. On its own mesh of k-points, that structure's gap is zero in r²SCAN.", "No lower state came from starting with parallel or opposed spins."]}, "run_times": {"relaxation_and_ground_state": ["The learned potential PET-MAD, first guess at the structure, which DFT may not use (8 atoms): 11 s on 4 vCPUs (AMD EPYC).", "Our DFT code, r²SCAN single point, 8 runs (8 atoms): from 3 s (250 k-points, light settings) to 11 s (250 k-points, spin-polarised, light settings) on 4 vCPUs (AMD EPYC), summing to 51 s.", "Our DFT code, r²SCAN single point, 4 runs (16 atoms, spin-polarised, light settings): from 7 s (5×5×5 k-mesh) to 15 s (216 k-points) on 16 vCPUs (AMD EPYC), summing to 42 s.", "Our DFT code, r²SCAN relaxation (8 atoms, 432 k-points, 5 steps): 13 s on 4 vCPUs (AMD EPYC).", "Our DFT code, r²SCAN single point with band energies (8 atoms, 432 k-points, bands at 121 k-points): 15 s on 4 vCPUs (AMD EPYC).", "Our DFT code, r²SCAN single point with density of states (8 atoms, 250 k-points, 2,000-point k-mesh for the density of states): 11 s on 4 vCPUs (AMD EPYC).", "Our DFT code, r²SCAN+SOC single point with density of states (8 atoms, 250 k-points, 2,000-point k-mesh for the density of states): 14 s on 16 vCPUs (AMD EPYC).", "Together these used 22 vCPU-minutes."]}}